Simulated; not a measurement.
{"material": "amorphous Ni₆₀Nb₄₀", "nominal_atomic_percent": {"Nb": 40, "Ni": 60}, "how_its_cells_were_made": "The learned potential PET-MAD-S 1.6 cooled 6 melts of about 100 atoms (starting temperature 1800 to 2200 K) at 14 to 18 K/ps, with its pressure corrected to DFT's, to 45% of their starting temperature, and then to 300 K in a few ps. VASP, in r²SCAN at one k-point, without spin, then relaxed each glass's atoms and volume at 0 K. So fast a quench leaves more disorder than a real glass has, and the composition may really crystallise or unmix.", "cell": "Number 6 of 6. One cell's values scatter about the glass's.", "atoms_in_the_cell": {"Nb": 40, "Ni": 60}, "structure": {"method": "A learned potential's quench, relaxed in r²SCAN by VASP.", "cubic_cell_side_angstrom": 11.055, "positions_angstrom": {"Nb": [[0.55, 1.5, 9.16], [9.09, 5.01, 1.2], [9.05, 3.09, 10.04], [5.37, 5.44, 9.38], [0.82, 4.8, 1.4], [9.51, 8.49, 6.0], [7.61, 0.28, 2.39], [7.82, 9.27, 8.46], [6.43, 6.04, 0.98], [7.66, 6.3, 7.46], [4.96, 2.62, 5.1], [0.08, 3.37, 6.52], [6.62, 1.23, 8.91], [5.12, 10.35, 7.24], [6.69, 8.78, 1.48], [5.18, 1.36, 0.56], [1.04, 7.7, 3.84], [1.65, 4.26, 4.04], [3.76, 10.98, 4.76], [10.35, 0.19, 6.98], [2.94, 8.66, 6.33], [5.02, 6.55, 6.3], [10.31, 5.82, 3.95], [2.65, 3.71, 8.53], [6.68, 11.05, 4.91], [1.18, 7.72, 9.86], [4.21, 7.53, 10.61], [9.74, 9.07, 2.81], [3.27, 9.81, 0.67], [2.11, 1.07, 6.79], [10.02, 3.18, 3.5], [1.0, 10.77, 3.09], [3.57, 5.61, 2.08], [3.39, 0.63, 9.43], [9.18, 7.91, 10.95], [2.05, 5.87, 6.18], [5.94, 3.78, 2.42], [10.04, 10.84, 0.22], [2.41, 2.69, 0.23], [6.04, 6.65, 3.68]], "Ni": [[3.33, 9.18, 8.92], [4.51, 1.75, 7.35], [2.51, 1.87, 4.33], [9.63, 4.71, 8.23], [6.76, 7.75, 10.08], [0.82, 9.86, 5.41], [8.38, 7.06, 2.49], [4.44, 7.9, 2.13], [8.13, 6.61, 5.05], [10.35, 9.44, 8.92], [3.42, 7.06, 4.26], [3.12, 6.66, 8.29], [0.64, 9.18, 1.13], [7.88, 0.12, 6.94], [7.78, 1.29, 0.09], [5.11, 10.22, 2.6], [4.15, 4.81, 4.5], [4.45, 4.17, 0.34], [6.48, 4.66, 5.36], [5.32, 8.0, 8.2], [2.11, 7.35, 1.25], [3.54, 3.1, 2.52], [1.16, 2.27, 2.52], [0.5, 3.85, 9.95], [5.38, 9.97, 9.96], [0.82, 5.62, 8.36], [2.84, 3.46, 6.15], [6.83, 8.5, 6.25], [0.27, 1.33, 4.87], [7.17, 3.92, 8.34], [5.05, 8.85, 4.67], [2.43, 5.5, 10.46], [9.08, 2.37, 7.72], [7.62, 10.1, 10.78], [1.31, 0.58, 0.74], [7.98, 4.77, 3.43], [10.78, 7.01, 1.59], [10.38, 6.06, 6.39], [9.35, 10.65, 4.65], [9.08, 1.8, 5.43], [9.99, 0.91, 2.53], [4.93, 4.2, 7.22], [8.07, 5.63, 9.95], [1.41, 10.07, 7.82], [0.64, 7.89, 7.15], [9.71, 7.19, 8.53], [7.34, 2.45, 4.05], [6.92, 2.37, 6.53], [9.02, 0.46, 9.15], [10.55, 5.87, 10.4], [4.85, 2.9, 9.42], [1.32, 10.17, 10.08], [10.63, 2.44, 0.73], [5.35, 1.4, 3.08], [6.76, 3.57, 10.88], [3.2, 0.69, 2.27], [8.2, 2.78, 1.78], [8.75, 4.19, 5.91], [2.9, 9.2, 3.28], [7.53, 8.89, 3.98]]}}, "density": {"method": "The volume that VASP's r²SCAN gave after the learned potential's quench.", "known_error": "Against 31 measured amorphous metals it was 3% high on average, and its root-mean-square error in a change was 9%.", "g_per_cm3": 8.9}, "resistivity": {"method": "Calculated by the Kubo–Greenwood formula, in r²SCAN without spin, by our plane-wave PAW DFT code, at 500 eV on a shifted 3×3×3 mesh. The formula's delta function is broadened to a half-width of 0.1 eV at 1/e of its height. The conductivity is averaged over the axes. The structure is VASP's relaxed one, with no thermal motion, so the temperature enters only by the Fermi function. Spin–orbit coupling, localisation beyond the cell, and a real sample's impurities, voids and surfaces are left out.", "known_error": "It narrowly missed our bar on 93 measured amorphous metals with under 40% of Mn, Fe and Co. It was about 10% low on average, and the root-mean-square error of the logarithm was 26% (32% among films), against 53% for one constant. By a split made afterwards, the 71 that are based on transition metals give 21% against 28%, with 83% of clearly different pairs in the right order, where our bar is 85%. All ten that measure over 300 µΩ cm came out at 0.4 to 0.7 of that. Only one of the 93 held nitrogen, and none was a boride or phosphide of an early transition metal.", "at_300_k_microohm_cm": 137.0, "at_other_broadenings_microohm_cm": {"0.05 eV": 138.0, "0.2 eV": 140.0, "0.4 eV": 138.0}, "notes_on_the_results": {"cautions": ["Among the checked alloys that were calculated at 100 to 200 µΩ cm, one constant did as well as this method (22%), so a small difference from another such alloy may not be real."]}}, "density_of_states": {"method": "Our sums over the same levels, in r²SCAN without spin, by our plane-wave PAW DFT code, each broadened by exp(−x²/s²) with s = 0.15 eV, and counting both spins.", "known_error": "It wasn't checked against measurements. A measured Sommerfeld coefficient is larger than the bare one, by the electrons' coupling to vibrations and spins.", "at_the_fermi_level_per_ev_and_atom": 0.9}, "run_times": ["r²SCAN ground state and Kubo–Greenwood sums in our DFT code (100 atoms): 318 s on 16 vCPUs (AMD EPYC)."]}